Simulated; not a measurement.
{"what": "The least recoil energy that knocks Si(OH)₂ off a surface, as in sputtering and in the ion step of plasma atomic layer etching", "surface": "Si₀.₅Ge₀.₅(100)-(2×1), with one H on each dimer atom, then modified (added O: 16 in the cell, or 13.1 per nm²)", "kick": "It's given to the group Si(OH)₂, led by its Si, along the outward normal. All its atoms get the same velocity, whereas a real collision usually hits one. Of a recoil of the Si alone, only 45% would be the motion of the group as a whole, so its threshold could be quite different.", "series": "Other records change the material, its ending, the modifier, its coverage, the kicked atoms or the angle.", "method": "Born–Oppenheimer molecular dynamics in plane-wave PAW DFT, with r²SCAN in VASP, a cutoff of 400 eV and no dipole correction. It has a shifted 2×2 mesh, Gaussian smearing of 0.08 eV, whose free energy it follows, and the PAW files Ge, H, O and Si.", "search": "The kicked atoms are given one common velocity, and the rest start still, at 0 K. Velocity Verlet moves them on VASP's forces, with no thermostat and a time step that keeps each move under about 0.1 Å. As bonds stretch, the electrons are solved again from spin-polarised starts, and a lower state is taken. A trial near the threshold then goes back to about where that state became the lower. The energy that it still gains is added to the outward motion of the kicked atoms and their ligands. A trial ends once the leading atom has turned back, or has come clear, with whatever it carries, by 2.5 Å more than the covalent radii's sum and at least 4 Å, or by 0.8 Å less once it's over the whole slab and pulled by under 0.2 eV/Å. One that does neither in 1.6 ps or 700 steps, or that nears the slab's next image, counts as not leaving. One that is clear counts as leaving if it has energy to spare. That is its kinetic energy along the normal, less the binding that remains and the numerical drift of the total energy, of which a hot molecule, or one with atoms that weren't kicked, is charged only its rise's share. The binding comes from the slab and the fragment calculated apart, each neutral and as it stands. Kicks are tried until one that takes it off and one that doesn't lie within 6%. That assumes that a stronger kick never does less, which can fail where the atom runs into others or can take them with it. Where that seemed likely, a weaker kick was tried too.", "limits": "This is one site and one direction, and counts only the first flight. What leaves is taken to be neutral, and the electrons stay in their lowest state that was found. Their total spin is free to change, which a real flight may be too quick for, and would then cost more. There are no vibrations, which would spread the threshold, and no spin–orbit coupling, which would lower it for a heavy open-shell atom. It isn't the ion energy at which sputtering begins, since an ion passes on only part of its energy, and that has to be turned outwards.", "check_against_measurements": "Three thresholds in r²SCAN were checked against electron-beam damage. A threshold's largest part is the energy to free an atom, which was checked by 24 elements' cohesive energies, without zero-point or spin–orbit terms. In r²SCAN those are a mean of 0.36 eV (6%) off, and the differences between elements 0.51 eV (25%), of which 94% have the right sign. The three thresholds meet the marks that were set beforehand, and those differences miss theirs, of 20%. Neither check has a surface of this sort, so it's unchecked.", "slab": "Ge₂₈H₂₄O₁₆Si₂₈, over 122 Å². The slab was cut from the bulk crystal, with 7 atomic layers and an H-capped back. The lowest 2 layers and their H are held. Of the surface before its modification: The alloy is one random arrangement, with each layer half Ge and every dimer Si–Ge, whereas Ge gathers at a real face. The modified layer is the lowest, in r²SCAN+rVV10 in our DFT code, of those that learned potentials proposed after 17,257 trial structures. A plasma leaves a layer that is less ordered, and often thicker. Its lattice is r²SCAN+rVV10's, from our DFT code. Its free atoms were relaxed in r²SCAN in VASP, to a largest force of 0.04 eV/Å.", "threshold_in_r²SCAN": {"eV": 11.9, "between_eV": [11.7, 12.34], "found": "where the spare energy vanishes, by interpolation", "the_Si_leaves_just_above_it_as": "SiO(OH)₂"}, "the_kicked_atoms": {"about": "In r²SCAN, before the kick. Bonds are judged by distance, up to 1.25 times the covalent radii's sum, but none is counted between a compound's cations, and only one for an H on a non-metal. Bader's charges scatter by about 0.1 e between like atoms, and divide a bond between the host's own atoms unreliably.", "kicked_mass_Da": 62.1, "depth_of_the_Si_under_the_highest_atom_Å": 1.8, "bonds_to_the_rest_Å": {"Si–O": [1.61, 1.62]}, "bonds_within_the_group_Å": {"Si–O": [1.62, 1.64], "H–O": [0.96], "O–H": [0.96]}, "Bader_charges_e": {"the_kicked_Si": 3.22, "the_whole_group": 1.64, "mean_of_the_atoms_that_hold_it": {"O": -1.53}}, "the_slab's_gap_on_these_k_points_eV": 1.45}, "frozen_removal_energy": {"about": "The energy to take the kicked atoms far away with every atom frozen, theirs and the slab's, as single points on the r²SCAN structure. The slab and the free atoms are each neutral, and each the lowest that a few starting spins led to. The other methods start from r²SCAN's electronic states, and only rVV10 has long-range dispersion. Nothing relaxes, so it's more than a desorption energy.", "eV": {"r²SCAN": 9.76, "r²SCAN+rVV10": 9.96, "PBEsol": 9.22, "RPBE": 8.14, "HSE06": 9.85}, "the_methods": "agree that it costs energy", "spread_eV": 1.82, "spread_%_of_r²SCAN's": 18.7, "moments_in_r²SCAN_μB": {"free Si(OH)₂": 0, "the slab that is left": 1.6}, "note": "A level of the slab's is partly filled, by the smearing or at only some k-points, so its moment isn't an isolated vacancy's."}, "trials_in_r²SCAN": [{"kick_eV": 11.7, "outcome": "SiO(OH)₂ comes clear, but would fall back", "after_fs": 440, "steps_calculated": 329, "highest_rise_of_the_group's_centre_Å": 2.37, "kinetic_energy_along_the_normal_eV": 0.0, "binding_that_remains_eV": 0.1, "spare_eV": -0.16, "drift_of_the_total_energy_%_of_the_kick": 6.3}, {"kick_eV": 12.34, "outcome": "SiO(OH)₂ leaves", "after_fs": 118, "steps_calculated": 98, "highest_rise_of_the_group's_centre_Å": 2.61, "kinetic_energy_along_the_normal_eV": 0.51, "binding_that_remains_eV": 0.14, "spare_eV": 0.28, "drift_of_the_total_energy_%_of_the_kick": 2.5}, {"kick_eV": 13.02, "outcome": "SiO(OH)₂ leaves", "after_fs": 97, "steps_calculated": 78, "highest_rise_of_the_group's_centre_Å": 2.71, "kinetic_energy_along_the_normal_eV": 1.13, "binding_that_remains_eV": 0.18, "spare_eV": 0.86, "drift_of_the_total_energy_%_of_the_kick": 1.7}, {"kick_eV": 13.96, "outcome": "SiO(OH)₂ leaves", "after_fs": 96, "steps_calculated": 80, "highest_rise_of_the_group's_centre_Å": 3.02, "kinetic_energy_along_the_normal_eV": 2.02, "binding_that_remains_eV": 0.11, "spare_eV": 1.82, "drift_of_the_total_energy_%_of_the_kick": 1.6}], "the_slowest_flight_that_left": {"about": "In r²SCAN, after the kick of 12.34 eV. The rise, the kinetic energy and the pull are along the normal, for the centre of mass of the kicked atoms with any ligands that hung on them, less any that have broken away. Their moment is that within the PAW spheres, which hold only part of it.", "columns": ["fs", "rise_Å", "kinetic_energy_eV", "the_cell's_potential_energy_eV", "pull_back_eV_per_Å", "moment_μB"], "rows": [[8.46, 0.51, 10.08, 1.97, 7.58, 0.0], [19.42, 1.04, 5.52, 4.85, 8.81, 0.0], [34.04, 1.52, 2.23, 6.75, 2.41, 0.0], [57.27, 2.01, 0.63, 6.93, 2.87, 0.0], [102.44, 2.51, 0.3, 8.8, 1.73, 0.0]], "hardest_pull_eV_per_Å": 8.88, "at_a_rise_of_Å": 0.99, "as_SiO(OH)₂_comes_clear": {"angle_from_the_normal_deg": 30, "kinetic_energy_of_its_sideways_motion_eV": 0.17, "kinetic_energy_of_its_rotation_and_vibration_eV": 1.9, "kinetic_energy_of_the_slab_eV": 1.33, "largest_move_of_an_atom_of_the_slab_Å": 0.99}}, "tests_of_the_method": {"The frozen removal energy in r²SCAN on a Γ-centred 3×3 mesh": {"eV": 9.77, "difference_eV": 0.01, "difference_%": 0.1}, "The frozen removal energy in r²SCAN with harder or semicore PAW files at 600 eV": {"eV": 9.7, "difference_eV": -0.06, "difference_%": -0.6}}, "structure": {"about": "In Å, with atoms counted from 0.", "cell": [[11.067, 0.0, 0.0], [0.0, 11.067, 0.0], [0.0, 0.0, 27.6]], "symbols": ["Si", "Si", "Ge", "Si", "Ge", "Si", "Ge", "Ge", "Ge", "Si", "Ge", "Si", "Si", "Si", "Ge", "Ge", "H", "H", "H", "H", "H", "H", "H", "H", "H", "H", "H", "H", "H", "H", "H", "H", "Si", "Ge", "Ge", "Si", "Ge", "Si", "Si", "Ge", "Si", "Ge", "Si", "Ge", "Si", "Ge", "Ge", "Si", "Ge", "Si", "Si", "Ge", "Si", "Ge", "Ge", "Si", "Si", "Ge", "Ge", "Ge", "Si", "Si", "Si", "Ge", "Si", "H", "O", "H", "O", "O", "O", "H", "H", "O", "O", "O", "O", "O", "O", "Ge", "Si", "Si", "Ge", "Si", "Ge", "Ge", "H", "H", "O", "H", "O", "O", "H", "O", "O", "O"], "positions": [[8.3, 5.533, 2.959], [0.0, 8.3, 2.959], [8.3, 0.0, 2.959], [0.0, 2.767, 2.959], [2.767, 5.533, 2.959], [5.533, 8.3, 2.959], [2.767, 0.0, 2.959], [5.533, 2.767, 2.959], [9.683, 4.15, 4.343], [1.383, 6.917, 4.343], [9.683, 9.683, 4.343], [1.383, 1.383, 4.343], [4.15, 4.15, 4.343], [6.917, 6.917, 4.343], [4.15, 9.683, 4.343], [6.917, 1.383, 4.343], [7.483, 4.721, 2.046], [9.133, 6.326, 2.044], [0.831, 9.102, 2.049], [10.237, 7.505, 2.044], [7.467, 10.225, 2.018], [9.121, 0.841, 2.006], [10.257, 1.954, 2.036], [0.807, 3.582, 2.037], [3.584, 6.371, 2.0], [1.93, 4.685, 2.029], [6.342, 9.119, 2.042], [4.724, 7.488, 2.036], [1.928, 10.234, 2.017], [3.598, 0.842, 2.015], [6.372, 3.599, 2.017], [4.704, 1.916, 2.021], [0.06, 5.529, 5.738], [2.706, 8.32, 5.686], [11.059, 0.012, 5.729], [2.757, 2.778, 5.714], [5.542, 5.517, 5.712], [8.272, 8.295, 5.677], [5.531, 11.091, 5.768], [8.356, 2.725, 5.816], [1.512, 4.222, 7.129], [4.161, 7.015, 7.066], [1.333, 9.655, 7.071], [4.112, 1.41, 7.186], [6.921, 4.135, 7.089], [9.627, 6.892, 7.042], [6.953, 9.691, 7.13], [9.69, 1.259, 7.217], [2.809, 5.668, 8.537], [5.664, 8.201, 8.455], [2.857, 10.785, 8.404], [5.516, 2.946, 8.62], [8.281, 5.456, 8.407], [10.909, 8.389, 8.455], [8.233, 11.135, 8.662], [0.425, 3.134, 8.913], [4.179, 9.376, 9.734], [6.811, 1.525, 10.069], [9.658, 4.222, 9.899], [1.092, 6.891, 9.854], [9.612, 9.71, 9.988], [2.127, 1.453, 10.792], [5.043, 0.74, 11.45], [8.346, 2.834, 11.364], [0.738, 10.399, 12.264], [9.27, 1.938, 12.212], [5.359, 0.707, 13.036], [5.416, -0.195, 13.409], [3.701, 1.659, 11.156], [1.33, 11.921, 12.066], [0.064, 10.263, 13.733], [-0.65, 10.858, 13.977], [0.211, 5.276, 12.503], [-0.211, 1.771, 8.271], [1.91, 9.286, 12.224], [4.808, -0.781, 10.947], [1.463, 2.809, 10.171], [1.955, 0.365, 9.616], [8.412, 8.924, 10.773], [4.68, 4.93, 9.999], [7.967, 7.544, 11.505], [5.918, 7.624, 13.827], [6.647, 6.496, 9.787], [10.583, 5.821, 11.311], [2.719, 8.074, 11.106], [3.78, 5.984, 12.095], [2.793, 5.134, 12.926], [7.578, 3.763, 12.326], [9.358, 6.772, 11.865], [4.2, 9.048, 14.201], [5.077, 9.034, 13.801], [6.373, 7.364, 15.363], [6.598, 6.467, 15.625], [7.202, 7.905, 12.877], [5.084, 6.35, 13.298], [-0.401, 10.24, 11.101]], "held_atoms": [0, 1, 2, 3, 4, 5, 6, 7, 8, 9, 10, 11, 12, 13, 14, 15, 16, 17, 18, 19, 20, 21, 22, 23, 24, 25, 26, 27, 28, 29, 30, 31], "kicked_atoms": [81, 89, 90, 91, 92], "direction_of_the_kick": [0, 0, 1], "moves_of_over_0.2_Å_by_the_end_of_the_trial_at_12.34_eV": {"Si 52": [-0.09, 0.15, 0.17], "Ge 53": [-0.12, 0.01, 0.19], "Si 60": [-0.25, -0.07, 0.32], "O 66": [-0.01, 0.22, 0.0], "H 67": [0.71, 0.7, 0.02], "H 71": [-0.29, -0.66, -0.06], "H 72": [-0.02, -0.15, 0.2], "O 78": [-0.06, 0.08, 0.67], "Si 80": [0.19, 0.22, 0.92], "Si 81": [-0.39, -0.64, 2.96], "Ge 82": [0.08, 0.19, 0.46], "Si 83": [-0.05, -0.06, 0.27], "Ge 85": [0.32, 0.32, 0.49], "H 86": [0.09, 0.56, 0.46], "O 88": [-0.01, -0.01, 0.36], "H 89": [2.01, -0.18, 3.93], "O 90": [1.24, -0.78, 3.6], "O 91": [0.51, -1.29, 1.06], "H 92": [0.29, -1.25, 0.36], "O 93": [0.18, 0.15, 0.93], "O 94": [-1.03, 0.69, 3.06]}}, "run_times": ["r²SCAN relaxation in VASP (96 atoms): 1,753 s on 32 vCPUs (AMD EPYC).", "single point in VASP (r²SCAN), 10 runs (90 to 96 atoms): 96 to 3,008 s each on 32 vCPUs (AMD EPYC, Intel Xeon).", "single points of a free atom or molecule in VASP, in several spin states (r²SCAN), 6 runs (5 to 6 atoms): 46 to 293 s each on 16 vCPUs (AMD EPYC, Intel Xeon).", "a leg of a r²SCAN trajectory in VASP, 15 runs (96 atoms): 820 to 4,793 s each on 32 vCPUs (AMD EPYC, Intel Xeon).", "single points in VASP (r²SCAN, r²SCAN+rVV10, PBEsol, RPBE), 2 runs (91 to 96 atoms): 158 to 629 s each on 32 vCPUs (Intel Xeon).", "single points of a free atom or molecule in VASP, in several spin states (r²SCAN, r²SCAN+rVV10, PBEsol, RPBE) (5 atoms): 61 s on 16 vCPUs (AMD EPYC).", "r²SCAN single point in VASP, with Bader's charges by critic2 (96 atoms): 160 s on 32 vCPUs (Intel Xeon).", "single points in VASP (r²SCAN, HSE06), 2 runs (91 to 96 atoms): 2,006 to 7,224 s each on 32 vCPUs (AMD EPYC).", "single points of a free atom or molecule in VASP, in several spin states (r²SCAN, HSE06) (5 atoms): 91 s on 16 vCPUs (AMD EPYC)."]}